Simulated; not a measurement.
{"formula": "RbCrV2O7", "space_group": "P2/c", "property": "lattice thermal conductivity", "of": {"temperature_K": 600}, "method": {"name": "the phonons' Boltzmann equation with three-phonon, four-phonon and isotope scattering but none by spins, and wave-like tunnelling between branches, on forces from r²SCAN+U", "program": "The DFT code, phono3py 4.13 and FourPhonon 1.3, with our own scripts for the force constants", "known_error": "In our test of r²SCAN near 300 K on 44 crystals that are bonded in three dimensions, it lay typically 13% above single crystals' measured values and 50% above polycrystals', and one in ten was off by a factor of 2. None of those was a metal or a magnet, or held hydrogen."}, "notes": ["The crystal is taken as perfectly ordered, and any mixing of its elements on one kind of site, as in a solid solution, would usually lower the conductivity, and greatly if their masses differ widely.", "The conductivity is a mean over directions, for the perfect lattice as it is at 0 K, whether or not that survives to this temperature.", "The force constants were fitted to the forces in 70 randomly displaced supercells, with Born charges found by perturbation theory with PBEsol+U, on the crystal as relaxed in that, with a U of 2.8 eV on Cr and 2.4 eV on V.", "The forces are those of the ferromagnetic state that was calculated, at 0 K. Heat that the spins carry is left out, and so is their scattering of phonons. That scattering would lower the lattice's part, above all where the spins are disordered. In our test at 300 K, MnF₂, MnO and MnTe, and NiO and Fe₂O₃ with a U, came out at 0.7 to 1.4 times their measured conductivities, but Cr₂O₃ at 3.4 times.", "The strongest bonds set the cubic forces' share, which says little of a loosely held atom.", "The carriers' medians are weighted by the heat that each mode carries, and that of the free path needn't be the product of the other two. These medians follow whichever modes still carry the heat, so more scattering can raise them.", "The carriers' speed along a direction is only its part that way, and the figures that name no direction are of the mean.", "Branches are counted from the lowest at each wavevector.", "The phonons' mesh has 315 wavevectors, and a listed mode's share of the heat is that of all its equivalent wavevectors together. The modes nearest Γ also stand for the longer waves that the mesh misses, so their shares, and those of the lowest frequencies, depend on the mesh. The four-phonon rates are sampled at random, so the lifetime and share of a mode that is scattered mostly that way can be far off.", "Tunnelling between branches is in the conductivity, and is left out of the shares of the heat and of the medians.", "An element's sites are numbered in the order in which the structure lists them.", "The heat capacity and the diffusivity too are the vibrations' alone.", "Wavevectors q are in the reciprocal axes of the conventional cell.", "The remaining notes are on the crystal's structure and ground state.", "In our tests on oxides, the gap in r²SCAN with a U missed measured ones by 0.5 eV on average, and was about as often too wide as too narrow.", "r²SCAN+U can choose the wrong magnetic order, or give one to a crystal that really has none."], "caution": "The crystal's structure or ground state is in some doubt; see the notes after the results.", "structure": {"cell": {"a": 8.411, "b": 4.868, "c": 6.865, "beta": 101.07}, "sites": [["Rb", "2e", 0, 0.3911, 0.25], ["Cr", "2b", 0.5, 0.5, 0], ["V", "4g", 0.3305, 0.0036, 0.1239], ["O", "2f", 0.5, 0.7144, 0.25], ["O", "4g", 0.1543, 0.1231, 0.6219], ["O", "4g", 0.2966, 0.3219, 0.0214], ["O", "4g", 0.3886, 0.1593, 0.3882]], "relaxed_in": "r²SCAN+U (U = 1 eV on Cr and 1 eV on V)", "starting_structure": "a calculated one from the Materials Project"}, "values": {"conductivity_W_per_m_K": 2.2, "conductivity_by_axis_W_per_m_K": {"a": 0.91, "b": 2.5, "c": 3.1}, "principal_conductivities_W_per_m_K": [0.84, 2.5, 3.1], "isotopically_pure_conductivity_W_per_m_K": 2.2, "conductivity_in_100_nm_grains_W_per_m_K": 1.9, "conductivity_by_axis_within_one_100_nm_grain_W_per_m_K": {"a": 0.79, "b": 2.2, "c": 2.8}, "frequency_below_which_heat_is_carried_in_100_nm_grains_cm-1": {"50%": 85, "90%": 399}, "percent_of_heat_by_the_lowest_three_branches_in_100_nm_grains": 45, "lattice_thermal_diffusivity_mm2_per_s": 0.72, "isochoric_heat_capacity_MJ_per_m3_K": 3.0, "heat_carriers": {"median_free_path_nm": 6.4, "median_speed_km_per_s": 2.5, "median_lifetime_ps": 3.0, "percent_of_heat_capacity_that_carries_half_the_heat": 1.2}, "heat_carriers_along_the_best_direction": {"median_speed_km_per_s": 2.0, "median_lifetime_ps": 1.9, "percent_of_heat_capacity_that_carries_half_the_heat": 1.1}, "heat_carriers_along_the_worst_direction": {"median_speed_km_per_s": 1.5, "median_lifetime_ps": 6.9, "percent_of_heat_capacity_that_carries_half_the_heat": 0.18}, "frequency_below_which_heat_is_carried_cm-1": {"50%": 63, "90%": 371}, "percent_of_heat_by_frequency_cm-1": {"0 to 100": 62, "100 to 200": 17, "200 to 300": 7, "300 to 400": 6, "400 to 500": 2, "500 to 600": 3, "over 600": 4}, "percent_of_heat_by_branch": {"1": 19, "2": 18, "3": 14, "4": 2, "5": 2, "6": 3, "7 to 66": 42}, "modes_that_carry_the_most_heat": [{"branch": 3, "at": "q = (0, 1/9, 0)", "equivalent_wavevectors": 2, "frequency_cm-1": 50, "speed_km_per_s": 6.0, "lifetime_ps": 8.0, "percent_of_heat": 3.0}, {"branch": 2, "at": "q = (0, 1/9, 1/7)", "equivalent_wavevectors": 4, "frequency_cm-1": 43, "speed_km_per_s": 3.6, "lifetime_ps": 12, "percent_of_heat": 2.9}, {"branch": 3, "at": "q = (0, 0, 1/7)", "equivalent_wavevectors": 2, "frequency_cm-1": 49, "speed_km_per_s": 5.7, "lifetime_ps": 9.3, "percent_of_heat": 2.8}, {"branch": 2, "at": "q = (0, 0, 1/7)", "equivalent_wavevectors": 2, "frequency_cm-1": 28, "speed_km_per_s": 3.8, "lifetime_ps": 18, "percent_of_heat": 2.4}, {"branch": 2, "at": "q = (0, 1/9, 0)", "equivalent_wavevectors": 2, "frequency_cm-1": 31, "speed_km_per_s": 3.8, "lifetime_ps": 14, "percent_of_heat": 2.1}, {"branch": 3, "at": "q = (1/5, 0, 0)", "equivalent_wavevectors": 2, "frequency_cm-1": 31, "speed_km_per_s": 3.6, "lifetime_ps": 14, "percent_of_heat": 2.1}, {"branch": 2, "at": "q = (1/5, 1/9, 0)", "equivalent_wavevectors": 4, "frequency_cm-1": 36, "speed_km_per_s": 3.5, "lifetime_ps": 8.1, "percent_of_heat": 1.9}, {"branch": 3, "at": "q = (1/5, 1/9, 0)", "equivalent_wavevectors": 4, "frequency_cm-1": 59, "speed_km_per_s": 4.6, "lifetime_ps": 4.5, "percent_of_heat": 1.8}], "heat_capacity_weighted_anharmonic_linewidth_percent_of_frequency": 3.5, "cubic_forces_at_classical_thermal_displacements_percent_of_harmonic": 20, "four_phonon_percent_of_heat_carrying_phonons_scattering": 16, "tunnelling_percent_of_conductivity": 23}, "ground_state": {"method": "r²SCAN+U", "program": "dft", "energy_above_hull_meV_per_atom": 4, "magnetic_order": "ferromagnetic", "kind_of_order_is_decided_in_this_method": false}, "notes_on_the_results": {"notes": ["The direction of the lowest principal value lies 1° from the normal to b and c.", "The conductivity would be 21% higher without four-phonon scattering, and 1% lower in the relaxation-time approximation.", "Our own correction for the longest sound waves, which phono3py's mesh samples poorly, gives 10% of the conductivity.", "The grains' walls are taken to scatter every phonon. The conductivity in grains includes 0.51 W/(m K) of tunnelling, which was calculated again with the walls' scattering added to the modes' widths. The values by axis within one grain include tunnelling.", "Tunnelling isn't calculated again for the mean values without four-phonon scattering and with one isotope of each element, but is held at 0.50 W/(m K).", "By the fitted force constants, the lowest optical mode at Γ is 66 cm⁻¹, moving the atoms mostly along a, with 97% of its kinetic energy on Rb; and the lowest mode of the waves that double the cell, at q = (1/2, 0, 0), is 39 cm⁻¹, moving the atoms mostly along c, with 39% of its kinetic energy on O (12% on O3 and 12% on O4), 37% on V and 21% on Cr. Under 40 cm⁻¹ the fit can be off by tens of cm⁻¹, and can hide a weak instability. A mode can be low because its atoms are heavy, so these shares needn't show which atom is held most loosely.", "A separate calculation of its harmonic spectrum, by frozen waves, found no imaginary mode at its own wavevectors.", "The remaining notes are on the crystal's structure and ground state.", "The magnetic order is undecided, since the lowest states are too close to rank with confidence."]}, "run_times": {"this_property": ["Drawing of randomly displaced supercells: 2 s on 4 vCPUs (AMD EPYC).", "r²SCAN+U single point, 72 runs (spin-polarised): from 43 s (88 atoms, 4 k-points) to 7.5 min (110 atoms, 2×2×2 k-mesh) on 4 vCPUs, summing to 3.2 h.", "r²SCAN+U single point, 2 runs (110 atoms, 12 k-points, spin-polarised): 62 s to 1.9 min each on 16 vCPUs.", "PBEsol+U single point, 2 runs (22 atoms, spin-polarised): 24 s (36 k-points) and 27 s (150 k-points) on 4 vCPUs.", "PBEsol+U relaxation (22 atoms, 36 k-points, spin-polarised, 6 steps): 33 s on 4 vCPUs (AMD EPYC).", "PBEsol+U single point with band energies, 2 runs (22 atoms, 150 k-points, spin-polarised): 89 s (bands at 61 k-points) and 2.4 min (bands at 95 k-points) on 4 vCPUs (Intel Xeon).", "PBEsol+U DFPT permittivity and Born charges with their ground state (22 atoms, 60 k-points, further k-points of its own for the field's response, spin-polarised): 4.3 min on 4 vCPUs (Intel Xeon 6975P-C).", "phono3py and FourPhonon, phonon Boltzmann transport with three-phonon scattering and randomly sampled four-phonon processes, after a fit of force constants to given forces (22 atoms, 315 three-phonon q-points): 8.9 min on 16 vCPUs (AMD EPYC).", "Together these used 16 vCPU-hours."]}}